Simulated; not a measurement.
{"formula": "FeNi", "space_group": "Pmma", "property": "optical response and colour of a metal", "method": {"name": "r²SCAN", "program": "dft", "known_error": "In our tests on 21 metals, its reflectance near 633 nm missed the measured one by 4 percentage points in the median, but by 19 to 28 in copper, TiN and AuAl₂, and in an earlier test by 38 in VN."}, "notes": ["The spectrum is that of independent particles, without local fields or spin–orbit coupling. The free electrons' damping isn't calculated, but taken as 0.1 eV. The transitions between bands are smeared by 0.1 eV, and their lifetimes, which would smooth peaks and dips, are left out.", "A reflectance is a flat surface's at normal incidence, and the colour is that of its mirror reflection in daylight. They and ε are means over polarisations. The film is free-standing and has that mean ε, and the sunlight is AM1.5G. The sphere is far smaller than the wavelength, and a value for a range is a mean over photon energy.", "These are the figures of the magnetic order that is given, and can change much with that order. The plasma energy and colour can be far off if the moments are false.", "The lowest plasmon is taken as the first energy at which ε₁ rises through zero with an ε₂ under 2, or under 5 if that zero is sharp. The strongest peak of energy loss can lie far higher. Over 8 eV ε₁ often grazes zero, so the plasmon can be many eV wide, and another zero could have counted. Its energy hasn't been tested against measurement.", "The remaining notes are on the crystal's structure and ground state.", "r²SCAN puts the magnetic metals Cr, Fe and Co too low in energy beside many of their compounds, so one that has been made can seem unstable, most of all where that element is among its competing phases.", "r²SCAN can give a metal moments that are too large, or that the real one lacks, and can choose the wrong order."], "caution": "The crystal's structure or ground state is in some doubt; see the notes after the results.", "structure": {"cell": {"a": 4.162, "b": 2.497, "c": 4.333}, "sites": [["Fe", "2e", 0.25, 0, 0.1881], ["Ni", "2f", 0.25, 0.5, 0.6799]], "relaxed_in": "r²SCAN", "starting_structure": "a calculated one from the Alexandria database"}, "values": {"unscreened_plasma_energy_of_free_electrons_eV": 6.78, "least_unscreened_plasma_energy_over_polarisations_eV": 6.34, "polarisation_of_plasmon_and_onset": "along b", "lowest_plasmon_eV": 14.58, "interband_onset_eV": null, "reflectance_percent": {"450 nm": 63, "550 nm": 63, "633 nm": 59, "650 nm": 58}, "permittivity_at_633_nm": {"ε1": 1.7, "ε2": 28}, "interband_ε2": {"0.5 eV": 11, "0.75 eV": 15, "1 eV": 18, "1.25 eV": 17, "1.5 eV": 23, "2 eV": 28, "3 eV": 16, "5 eV": 5.0}, "colour_CIELAB": {"L*": 83, "a*": -2, "b*": -1, "C*": 2}, "sunlight_absorbed_by_an_opaque_piece_percent": 36, "daylight_through_a_10_nm_film_percent": 15, "width_of_hyperbolic_range_eV": 0.0, "absorption_of_a_small_sphere_in_water_um2_per_um3": {"400 to 700 nm": 12, "700 to 1350 nm": 5.6}, "mean_interband_ε2_from_800_to_2500_nm": 17}, "ground_state": {"method": "r²SCAN", "program": "dft", "energy_above_hull_meV_per_atom": 40, "magnetic_order": "ferromagnetic"}, "notes_on_the_results": {"notes": ["The free electrons' plasma energy is 6.78 eV (6.3 along a, 7.5 along b and 6.5 along c). The plasmon is given for light polarised along b, where the crystal conducts best. That polarisation's ε₁ first rises through zero at 1.37 eV, but with an ε₂ of 24 that is too damped to count as a plasmon. The lowest zero that is sharp, or has little loss, is the plasmon at 14.58 eV.", "Up to 8 eV, the mean ε₂ of the transitions between bands has local peaks of 29 at 2.1 eV and 5.3 at 7.2 eV. For light polarised along b, the ε₂ of the transitions between bands is already over 1 at 0.3 eV, the lowest energy that is looked at, so no onset is given. A clear window, in which it stays under 1 just above the plasmon, is looked for only where the plasmon lies under 5 eV.", "At 633 nm, by axis, ε is 1.1 + 30i along a, −4.0 + 27i along b and 8.1 + 27i along c. Depending on the polarisation, it reflects 60% along a, 61% along b and 55% along c, a contrast of 6 points.", "The absorption of a small sphere of it in water has no strong, clear peak between 0.5 and 5 eV, but rises to 104 μm² per μm³ by 5 eV. The sphere's plasmon needs ε₁ near −3.5 and a small ε₂.", "From 1.45 eV to 2.19 eV, ε₁ is negative for one polarisation and positive for another, and that is the widest of several such stretches. But to count as hyperbolic it has to be larger in size than ε₂ in both, and no such range is 0.05 eV wide. Within that stretch it comes nearest at 2.08 eV, where ε is −2.3 + 31i along a, −4.2 + 27i along b and 5.4 + 31i along c.", "The remaining notes are on the crystal's structure and ground state.", "The crystal lies 40 meV per atom above another structure of this formula, a measured one (COD 9010017) in space group P4/mmm."]}, "run_times": {"this_property": ["r²SCAN single point with independent-particle optics (4 atoms, 4,598 k-points, 36 empty bands, spin-polarised): 8.9 min on 16 vCPUs (AMD EPYC)."]}}